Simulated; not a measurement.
{"formula": "MgCu4Zn", "space_group": "F-43m", "property": "electric field gradients and quadrupole couplings", "method": {"name": "r²SCAN", "program": "dft", "known_error": "In our tests on 74 crystals, 83 quadrupole couplings of various elements lay typically 10% from the measured ones, and within 25% four times in five, though small ones can be far off."}, "notes": ["The gradients are for atoms at rest. Vzz is the tensor's principal value of largest size. A coupling is the size of eQVzz/h, for the isotope's tabulated quadrupole moment Q (Stone, IAEA, INDC(NDS)-0833, 2021)."], "structure": {"cell": {"a": 6.845}, "sites": [["Mg", "4a", 0, 0, 0], ["Cu", "16e", 0.6248, 0.6248, 0.6248], ["Zn", "4c", 0.25, 0.25, 0.25]], "relaxed_in": "r²SCAN", "starting_structure": "a calculated one from the Alexandria database"}, "values": {"sites": {"Mg": {"Vzz_1e21_V_per_m2": 0.0}, "Cu": {"Vzz_1e21_V_per_m2": -6.88, "asymmetry": 0.0, "Vzz_axis": "along ⟨111⟩", "isotope": "63Cu", "quadrupole_coupling_size_MHz": 36.6, "highest_NQR_line_MHz": 18.3}, "Zn": {"Vzz_1e21_V_per_m2": 0.0}}}, "ground_state": {"method": "r²SCAN", "program": "dft", "energy_above_hull_meV_per_atom": 50, "magnetic_order": "none"}, "notes_on_the_results": {"notes": ["Among the atoms of Cu, Vzz lies along 4 different directions.", "By Löwdin's projections, Cu's d orbitals hold 9.82 electrons, and dxy + dx²−y² − (dxz + dyz)/2 − dz² is +0.02, with z along the axis of Vzz. These counts move charge from anions to cations, so they compare only between sites with like neighbours, and to about 0.03 electron. A positive imbalance makes Vzz more positive, but uneven p orbitals, which aren't counted, often outweigh it."]}, "run_times": {"this_property": ["r²SCAN single point with electric field gradients, 2 runs (6 atoms): 16 s (13×13×13 k-mesh) and 33 s (17×17×17 k-mesh) on 4 vCPUs (AMD EPYC).", "r²SCAN single point (6 atoms, 10×10×10 k-mesh): 11 s on 4 vCPUs (AMD EPYC).", "Together these used 4.0 vCPU-minutes."]}}